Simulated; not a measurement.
{"formula": "Ta5Ru", "space_group": "P4/mmm", "property": "Bader charges", "method": {"name": "r²SCAN, with Bader's analysis of the density", "program": "our DFT code", "known_error": "In our tests on over 100 crystals, our DFT code's and VASP's mean charges of an element differed by 0.01 e in the median, and by about 0.3 e at most, in perchlorates, where our DFT code's match a calculation with all the electrons."}, "notes": ["Sites are numbered by element in the order of the structure's list, and are given only where an element's atoms differ by 0.05 e or more.", "A Bader charge is not an oxidation state: in a salt it's usually smaller, and in an alloy it also counts how the atoms share the space.", "Our own script averages the atoms' charges, and gives any maximum of the density on a bond between two like atoms of a non-metal or metalloid to those atoms.", "Electrons between the atoms, as in an electride, count as an atom's unless the density has a maximum there.", "The values leave out spin–orbit coupling."], "caution": "The crystal's structure or ground state is in some doubt; see the notes after the results.", "values": {"mean_charges_e": {"Ta": 0.25, "Ru": -1.26}, "charges_of_unlike_sites_e": {"Ta1": 0.04, "Ta2": 0.55, "Ta3": 0.06}, "mean_basin_volumes_Å3": {"Ta": 16.8, "Ru": 19.1}}, "structure": {"cell": {"a": 3.22, "c": 9.949}, "sites": [["Ta", "1a", 0, 0, 0], ["Ta", "2g", 0, 0, 0.3415], ["Ta", "2h", 0.5, 0.5, 0.1699], ["Ru", "1d", 0.5, 0.5, 0.5]], "relaxed_in": "r²SCAN", "starting_structure": "a calculated one from the Alexandria database"}, "ground_state": {"method": "r²SCAN", "program": "our DFT code", "energy_above_hull_meV_per_atom": 20, "magnetic_order": "none"}, "notes_on_the_results": {"notes": ["The remaining notes are on the crystal's structure and ground state.", "The crystal lies 20 meV per atom above another structure of this formula, one from Alexandria in space group C2/m."]}, "run_times": {"this_property": ["Our DFT code, r²SCAN single point with Bader charges (6 atoms, 864 k-points): 34 s on 4 vCPUs (Intel Xeon)."]}}